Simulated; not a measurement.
{"formula": "SrNdIO6", "space_group": "P-31c", "property": "relaxed structure and formation energy", "method": {"name": "r²SCAN", "program": "our DFT code", "known_error": "On compounds of trivalent lanthanides with 4f in the core in our tests, it missed measured volumes by 1.5% and five formation enthalpies by 0.1 eV per atom on average. Its competing phases and elements may have used any of our builds. Put on one zero, their energies agreed within 0.13 meV per atom in nine of ten, but about one magnetic run in fifty ended in another state."}, "notes": ["A learned potential took the relaxation's first steps, and DFT finished it. No distortion of lower symmetry was looked for, except any that an order of spins or orbitals brings, so the crystal may be unstable against one.", "The values with spin–orbit coupling rest on a further run, with no atom moved. All the others leave it out.", "The hull is built from a list of measured and predicted phases of these elements, in the same method. Most of those were relaxed by a learned potential and then loosely by DFT, which in a few left the potential's cell as it was.", "Our list of phases has no other structure of this formula, so none was compared.", "Nd is calculated as trivalent, with its 4f electrons held in the core, so their moment and levels are left out. Its PAW file is pslibrary's, regenerated with an added f projector that was set by agreement with VASP.", "Holding 4f in the core leaves false steps in formation energy from one lanthanide to the next. In our tests against measurement, and relative to La₂O₃, the sesquioxides in plain r²SCAN are bound too weakly by 0.4 eV for each Pr, 0.25 for Nd and 0.1 for Sm, and too strongly by up to 0.1 for Tb to Er and 0.2 for Tm. Gd's and Lu's, with 4f in the valence, are 0.15 and 0.2 too weak on that scale. The steps are smaller in alloys. The energy above the hull mostly cancels these steps. A frozen 4f shell overstates the lanthanides' contraction. In our r²SCAN tests against measured cells, insulators' volumes were typically 2% too large with Pr or Nd and 1 to 2% too small with Dy to Tm, against 0.5% too large with Y, La or Lu.", "The gap in r²SCAN is usually too narrow, but the 4f levels that are left out, above all Pr's and Tb's, can really lie inside a wide gap, and make the real one narrower still.", "Its values with spin–orbit coupling are our DFT code's without it, plus the changes that VASP finds in r²SCAN, since our DFT code can't add it with our PAW files that hold 4f electrons in the core."], "values": {"formation_energy_eV_per_atom": -1.997, "energy_above_hull_meV_per_atom": 64, "band_gap_eV": 3.35, "gap_is_direct": true, "least_direct_gap_eV": 3.35, "density_g_per_cm3": 5.34, "volume_Å3_per_atom": 15.71, "magnetic_order_without_4f_moments": "none", "formation_energy_with_spin_orbit_eV_per_atom": -1.987, "band_gap_with_spin_orbit_eV": 3.34, "least_direct_gap_with_spin_orbit_eV": 3.34, "dimensions_of_bonding": 3, "is_polar": false, "nearest_neighbours_Å": {"I–O": 1.89, "Nd–O": 2.38, "Sr–O": 2.56}, "neighbours": {"Sr": "6 O at 2.56 Å [SrO₆ octahedron, angles 86 to 94°]", "Nd": "6 O at 2.38 Å", "I": "6 O at 1.89 Å [IO₆ octahedron]", "O": "1 I at 1.89 Å, 1 Nd at 2.38 Å and 1 Sr at 2.56 Å"}, "lowest_mixture_of_other_formulas": [{"formula": "Nd3IO8", "space_group": "Cmcm", "share_of_atoms": 0.444, "formation_energy_eV_per_atom": -2.563, "structure_is_by_analogy": true}, {"formula": "Sr5I2O12", "space_group": "Pnma", "share_of_atoms": 0.352, "formation_energy_eV_per_atom": -2.079, "structure_is_by_analogy": true}, {"formula": "Sr(IO3)2", "space_group": "P-1", "share_of_atoms": 0.167, "formation_energy_eV_per_atom": -1.135}, {"formula": "O2", "space_group": "C2/m", "share_of_atoms": 0.037, "formation_energy_eV_per_atom": -0.028, "structure_is_from": "the Materials Project"}], "energy_above_that_mixture_meV_per_atom": 64}, "structure": {"cell": {"a": 5.799, "c": 9.709}, "sites": [["Sr", "2b", 0, 0, 0], ["Nd", "2c", "1/3", "2/3", 0.25], ["I", "2d", "2/3", "1/3", 0.25], ["O", "12i", 0.0628, 0.4008, 0.6402]], "relaxed_in": "r²SCAN", "before_relaxation": {"source": "a calculated one from the Alexandria database", "space_group": "P-31c", "cell": {"a": 5.829, "c": 9.951}, "sites": [["Sr", "2b", 0, 0, 0], ["Nd", "2c", "1/3", "2/3", 0.25], ["I", "2d", "2/3", "1/3", 0.25], ["O", "12i", 0.0601, 0.3994, 0.6414]]}}, "notes_on_the_results": {"notes": ["Through its 6 O, Sr shares corners with 6 Nd and 6 I. Through its 6 O, Nd shares edges with 3 I, and corners with 6 Sr. Through its 6 O, I shares edges with 3 Nd, and corners with 6 Sr.", "The formation energy is relative to fcc Sr (ferromagnetic in r²SCAN, unlike the real metal; the moments lower that metal by about 8 meV per Sr atom), double hcp Nd, solid I₂ and O₂ molecules.", "The relaxed crystal is itself among the listed phases, one from Alexandria.", "No moments survive from a start with parallel spins.", "The band gap is direct, at Γ.", "In VASP's r²SCAN, the gap with spin–orbit coupling is 3.31 eV, against 3.32 eV without it."]}, "run_times": {"relaxation_and_ground_state": ["The learned potential PET-OMat, first guess at the structure, which DFT may not use (18 atoms): 12 s on 4 vCPUs (AMD EPYC).", "Our DFT code, r²SCAN single point, 2 runs (18 atoms): 11 s (48 k-points, spin-polarised) and 17 s (196 k-points) on 4 vCPUs (Intel Xeon).", "Our DFT code, r²SCAN relaxation (18 atoms, 48 k-points, 7 steps): 22 s on 4 vCPUs (Intel Xeon 6975P-C).", "Our DFT code, r²SCAN single point with band energies, 2 runs (18 atoms, 48 k-points): 9 s (bands at 22 k-points) and 29 s (bands at 50 k-points) on 4 vCPUs (Intel Xeon)."]}}